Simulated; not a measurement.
{"film": "amorphous Ga–Zn oxide (Ga:Zn = 5:1)", "defect": "one added H", "series": "Added H atoms in amorphous Ga–Zn oxide (Ga:Zn = 5:1), from site to site", "method": "Plane-wave PAW DFT in our DFT code, at the one k-point (¼, ¼, ¼) and at the film's own fixed lattice. r²SCAN found the structures, with the middle of a smooth cutoff at 330 eV in the searches and then at 540 eV. HSE06, DD-PBE0 and HISS are single points at those structures, at 510 eV. DD-PBE0 has 1/ε∞ = 0.309 of exact exchange, by the film's calculated ε∞, and HISS is a double range-separated hybrid. An even number of electrons was relaxed without spin, and then tested for a lower magnetic state in r²SCAN, but in the hybrids only at saddles with a narrow gap. \"HSE06, relaxed\" is no single point, but has each structure converged again in HSE06. At each charge DFT relaxed starting structures about the site, and for a full shell that stayed there a learned potential proposed more. The lowest form at the site was taken, which needn't be the lowest in the cell. Where hops were searched, it then settled, step by step, into any lower minimum that it reaches with its electrons kept, either over less than 0.2 eV or, if that minimum is no hop away, by a way no higher than its lowest hop. Values are for the settled form unless they say otherwise. H was searched throughout one sphere, of radius 3.5 Å about an O, so its forms lie at different places. At +1 it's a hydroxyl. At −1 it was searched as H⁻ on metal, and separately as a hydroxyl beside two electrons that metals trap within 4.2 Å of the H, and a level takes the lower of those in each method unless it says otherwise. That second search mostly began by drawing two metals together as the O between them made way. It had no learned potential, hops or settling, so how fast its form arises is unknown, and charge 0 wasn't started from it. A formation energy has the Fermi level at the conduction edge, counts O from ½O₂ and H from ½H₂ at rest, and has Kumagai and Oba's correction for a charge's images. A level (q/q′) is the Fermi level at which those charges tie. Levels are counted from the same method's conduction edge in the perfect cell, with its atoms at rest, so a negative one is in the gap and a positive one in the band. That edge is at Γ, from a 2×2×2 mesh. Electrons that spread over more than a quarter of the atoms are the band's, and give no value. Atoms' shares and charges, lengths and harmonic wavenumbers are r²SCAN's. A free energy adds the ideal gas and three modes for each atom that comes or goes, and no other change in the film's vibrations or edges. To see whether the glass itself had relaxed, each full shell's form was undone, with any missing O put back in the best of up to 25 holes. A form one hop away wasn't, and may include such a gain. It's the end of one of the lowest few hops, and others may end lower. In, Ga and Zn count as bonded to O within 2.65, 2.35 and 2.5 Å, and to H within 2.45, 2.2 and 2.25. A bond to O is broken or made if it passes that by 0.15 Å on both sides. Coordinates are in Å from the O, the vacant site, the H or the middle of two H.", "film's_making": "The film is modelled by 8 cubic, periodic and stoichiometric cells of 174 atoms, with no surface and no hydrogen of their own. A learned potential cooled each from a melt, at 10 K/ps from 1,900 to 700 K, at no pressure. r²SCAN relaxed the cells to zero pressure, though a cube keeps a shear stress of about 1 GPa, and aged them: it put a vacancy (neutral, and +2) or a proton at each O, or a hydride beside each metal atom, relaxed, undid that and relaxed again, and kept any form that was over 0.04 eV lower with no O–O or metal–metal bond. A wider search can still find lower ones. A sputtered or ALD film isn't made so, and its structure may differ.", "known_errors": "At 34 sites r²SCAN's search was repeated with twice the effort and another seed. Of their 60 forms, 49 kept their energy within 0.05 eV. Seven came out lower, by up to 0.4 eV (about 30% of r²SCAN's gap), and four higher, by up to 0.75. Forms in five compositions were relaxed again in cells eight times as large, in r²SCAN at the lower cutoff and with no new search. Some bare vacancies then gave their electrons to the band, and fell by 0.4 to 1.5 eV (30% of r²SCAN's gap or more), so the small cell can hold forms that a film wouldn't. They were all three neutral ones whose filled level lay within 0.3 eV of the conduction edge, three of 13 from there to 0.7, and seven of nine at +1 within 0.6, but none of 13 deeper forms. With electrons kept at the defect, 39 levels moved by 0.05 eV (root mean square; 4% of that gap), and 81 formation energies by 0.06, but 20 others, in which more than five atoms move over 0.5 Å, by 0.18 (15%). At the same structures, 16 r²SCAN levels differed in VASP by 0.04 eV, and 40 formation energies by 0.07 (root mean squares; 3 and 5% of the gap). From each method's conduction edge, 29 levels lay on average 0.57 eV higher in r²SCAN than in the RPA with G₀W₀'s edge, and 0.40 higher in HSE06 (19 and 14% of G₀W₀'s gap). DD-PBE0's and HISS's differed from the RPA's by 2 and 5% of it (root mean squares), though their gaps are 17% wider. Those tests were made before the hydroxyl was searched at −1. With about twice the starts its energy stayed within 0.05 eV at 17 of 24 sites, fell at six, by up to 0.3 eV (about 25% of r²SCAN's gap), and rose at one, by 0.4. A site then also starts from the whole cell's other minima, which lowered about one in eight, by a median of 0.3 eV and up to 1.2. Others may be missed by as much. In cells eight times as large, 20 forms with two electrons trapped beside one H were relaxed again too. Five of the nine whose filled level lay over r²SCAN's conduction edge or within 0.3 eV of it gave them to the band, but none of 11 deeper ones. With their electrons kept, their levels moved by 0.05 eV (root mean square; 3% of r²SCAN's gap). With the hydroxyl, 13 r²SCAN levels differed in VASP by 0.02 eV (2% of the gap), and 11 lay on average 0.57 eV over the RPA's, HSE06's 0.36 over, DD-PBE0's 0.04 under and HISS's 0.06 over (19, 12, 1 and 2% of G₀W₀'s gap). The correction for images puts its whole charge at the H, which by a model of two point charges lowers its level by about 0.02 eV.", "lab_check": "We found no measured thermodynamic level or formation energy of this defect in an amorphous film, so those and their trends with composition are unchecked. r²SCAN and HSE06 make H a shallow donor in crystalline ZnO, In₂O₃ and β-Ga₂O₃, as H or muonium is observed to be, while DD-PBE0 and HISS put its (+1/−1) level 0.3 eV under β-Ga₂O₃'s conduction edge. In dense amorphous InGaZnO₄ each method makes the lowest H⁺ stabler than the lowest H⁻ up to the conduction edge, in all eight cells, and in HSE06 no neutral atom was stable at any of 58 sites, as measured carriers and muons imply. A hydroxyl beside two trapped electrons, which was searched after that check, is stabler than the cell's lowest H⁺ at the edge in one of them in DD-PBE0 and HISS, and in none in r²SCAN or HSE06. With no bar set, H⁻'s filled level there (at the 50 or so sites where it stood out from the valence band) was on average 27% shallower in HSE06 than a measured state that grows with H but may be OH's, and 3 to 6% deeper in HISS and DD-PBE0. Five of hydrogen's harmonic wavenumbers in crystalline ZnO and In₂O₃ were 5.3% from measured ones in r²SCAN (root mean square, with the stretches' anharmonicity taken out), which just misses our bar of 5%. HSE06's gap of amorphous InGaZnO₄ is 21% under measured ones, and DD-PBE0's and HISS's are 8 to 9% over.", "cell": {"atoms": "Ga60 Zn12 O102", "side_Å": 12.77, "film's_density_g/cm³": 5.2}, "site": "cell 1, site 136, an O that was chosen at random, apart from its cell's others", "cell's_gap_eV": {"r²SCAN": 2.16, "HSE06": 3.38, "DD-PBE0": 4.69, "HISS": 4.34, "HSE06, relaxed": 3.43}, "calculated_static_permittivity_in_the_correction": 11.0, "charges": [{"charge": "+1", "starting_structures": "58, of which 4 went to another place or bonding", "hydrogen_is": "a hydroxyl", "hydrogen": [{"nearest_O_Å": 0.983, "next_O_Å": 1.78, "between_those_O_Å": 2.72, "nearest_O's_metals": "Ga at 1.86 Å (4 O), Ga at 1.90 Å (5 O)", "Bader_charge_e": 0.64}], "from_the_chosen_site_Å": 2.54, "film's_change": {"furthest_move": "Ga by 1.47 Å", "move_over_0.5_Å": "2 Ga, 1 Zn and 1 O", "bonds_broken": "3 Ga–O", "bonds_made": "3 Ga–O and 1 Zn–O"}, "atoms_within_3.5_Å_xyz": "H 0.00 0.00 0.00; O 0.29 0.53 0.78; O 0.12 -0.99 -1.48; Ga 1.76 -0.30 1.54; Ga -0.92 1.66 1.72; Ga -1.70 -0.94 -1.72; O -2.61 -0.24 -0.25; Ga 1.09 0.30 -2.55; O -0.38 1.59 -2.34; O -1.37 -2.10 1.38; O 2.29 1.18 -1.46; O 2.84 -1.06 0.29; O -0.58 3.09 0.49; O 0.94 -1.32 2.82; O -1.53 0.34 2.97; Ga -0.25 3.11 -1.32; Ga 1.41 -2.44 -1.89", "H's_wavenumbers_cm⁻¹": [3368, 1105, 613], "formation_energy_eV": {"r²SCAN": -0.6, "HSE06": -0.36, "DD-PBE0": 0.17, "HISS": 0.03, "HSE06, relaxed": -0.34}, "of_which_the_images'_correction_in_r²SCAN_eV": 0.12, "to_add_for_a_free_energy_eV": {"for its H, against 0.05 bar of H₂": {"100 °C": 0.43}}}, {"charge": "0", "searched_without": "any start from the hydroxyl beside trapped electrons, which with one electron may be a form too, and the lowest", "starting_structures": "2, of which 1 gave electrons to the conduction band", "hydrogen_is": "H on metal", "hydrogen": [{"nearest_O_Å": 2.003, "its_metals": "Ga at 2.04 Å (4 O), Ga at 2.14 Å (4 O)", "Bader_charge_e": -0.11}], "from_the_chosen_site_Å": 2.39, "film's_change": {"furthest_move": "O by 0.19 Å"}, "formation_energy_eV": {"r²SCAN": 2.56, "HSE06": 2.74, "DD-PBE0": 2.78, "HISS": 2.88, "HSE06, relaxed": 2.73}}, {"charge": "−1", "searched_as": "H⁻ on metal", "starting_structures": "45, of which 7 went to another place or bonding and 11 gave electrons to the conduction band", "hydrogen_is": "H on metal", "hydrogen": [{"nearest_O_Å": 2.337, "its_metals": "Ga at 1.68 Å (5 O), Ga at 1.99 Å (4 O), Ga at 2.18 Å (4 O)", "Bader_charge_e": -0.51}], "from_the_chosen_site_Å": 2.2, "film's_change": {"furthest_move": "O by 0.73 Å", "move_over_0.5_Å": "1 O", "bonds_made": "1 Ga–O"}, "atoms_within_3.5_Å_xyz": "H 0.00 0.00 0.00; Ga 0.65 -1.52 -0.30; Ga 1.45 1.30 -0.43; Ga -1.95 -0.58 0.78; O 1.66 -0.16 -1.64; O -0.96 -2.10 0.56; O 1.28 1.49 1.42; O -2.37 0.74 -0.37; O 1.75 -1.18 1.45; O -1.16 0.18 2.34; Ga 0.82 -0.02 2.56; O -0.56 -1.51 -2.21; O 0.21 2.52 -1.15; Ga -1.55 2.09 -1.28; Ga 0.62 -0.62 -3.28; O 1.96 -2.70 -0.85", "H's_wavenumbers_cm⁻¹": [1485, 1160, 885], "highest_filled_Kohn–Sham_level_with_over_8%_on_H,_where_near_or_over_the_valence_edge_eV": {"r²SCAN": -1.64, "HSE06": -2.58, "DD-PBE0": -3.82, "HISS": -3.42, "HSE06, relaxed": -2.57}, "formation_energy_eV": {"r²SCAN": 1.38, "HSE06": 1.21, "DD-PBE0": 0.71, "HISS": 1.0, "HSE06, relaxed": 1.18}, "of_which_the_images'_correction_in_r²SCAN_eV": 0.12, "to_add_for_a_free_energy_eV": {"for its H, against 0.05 bar of H₂": {"100 °C": 0.34, "250 °C": 0.46}}}, {"charge": "−1", "searched_as": "a hydroxyl beside two trapped electrons", "starting_structures": "90, of which 9 gave electrons to the conduction band, 26 went to another place or bonding and 3 trapped their charge elsewhere in the film, but the structure given came from a search of the whole cell, whose runs are in that one's record", "hydrogen_is": "a hydroxyl", "hydrogen": [{"nearest_O_Å": 0.973, "next_O_Å": 2.38, "between_those_O_Å": 3.23, "nearest_O's_metals": "Ga at 1.99 Å (5 O), Zn at 2.07 Å (5 O), Zn at 2.16 Å (3 O)", "Bader_charge_e": 0.6}], "trapped_electrons": {"of_the_highest_filled_level": "Zn with 3 O has 23% (and gains 0.47 e), Ga with 4 O has 22% (and gains 0.67 e)", "closest_of_those_metals": "Zn–Ga at 2.34 Å, against 2.99 in the perfect film"}, "from_the_chosen_site_Å": 2.54, "film's_change": {"furthest_move": "Zn by 1.35 Å", "move_over_0.5_Å": "2 Zn, 3 O and 1 Ga", "bonds_broken": "2 Ga–O and 2 Zn–O", "bonds_made": "2 Zn–O"}, "atoms_within_3.5_Å_xyz": "H 0.00 0.00 0.00; O -0.44 -0.67 0.55; O -0.24 2.08 -1.14; Zn -2.34 -0.73 -0.26; Ga -0.83 0.06 2.36; Zn 0.97 -2.30 0.55; O -0.40 1.83 1.77; O 2.37 1.09 0.24; O -1.69 -0.25 -2.03; Ga 1.30 2.21 1.13; O 2.17 -1.65 -0.89; Ga -1.74 1.59 -1.93; O -2.75 0.09 1.61; Ga 3.27 -0.53 0.08; O 0.85 -0.14 3.27", "H's_wavenumbers_cm⁻¹": [3617, 904, 760], "trapped_electrons'_Kohn–Sham_level_eV": {"r²SCAN": -0.34, "HSE06": -0.97, "DD-PBE0": -2.08, "HISS": -1.52, "HSE06, relaxed": -1.06}, "formation_energy_eV": {"r²SCAN": 0.58, "HSE06": 0.36, "DD-PBE0": -0.15, "HISS": 0.0, "HSE06, relaxed": 0.33}, "of_which_the_images'_correction_in_r²SCAN_eV": 0.12}], "level_(+1/−1)_from_the_conduction_edge_eV": {"r²SCAN": 0.59, "HSE06": 0.36, "DD-PBE0": -0.16, "HISS": -0.02, "HSE06, relaxed": 0.34}, "that_level_with_each_form_at_−1_eV": {"searched as H⁻ on metal": {"r²SCAN": 0.99, "HSE06": 0.79, "DD-PBE0": 0.27, "HISS": 0.49, "HSE06, relaxed": 0.76}, "searched as a hydroxyl beside two trapped electrons": {"r²SCAN": 0.59, "HSE06": 0.36, "DD-PBE0": -0.16, "HISS": -0.02, "HSE06, relaxed": 0.34}}, "stable_charge_at_the_conduction_edge,_before_any_hop": {"r²SCAN": "+1", "HSE06": "+1", "DD-PBE0": "−1", "HISS": "−1", "HSE06, relaxed": "+1"}, "those_methods_agree_on_it": false, "notes": ["At charge +1, the film doesn't go back once the defect is undone, but in r²SCAN stays 0.09 eV over where it began."], "note_on_the_runs": "A run of rough relaxations has up to four, with the time of all and the steps of the longest.", "run_times": ["rough r²SCAN relaxations of a search, in our DFT code, 57 runs (174 to 175 atoms): 63 to 2,613 s each on 4 vCPUs (AMD EPYC, Intel Xeon).", "relaxations with a learned potential, and not DFT, 2 runs (175 atoms): 4 to 5 s each on one shared H100.", "r²SCAN relaxation and single point, in our DFT code, 7 runs (174 to 175 atoms): 159 to 672 s each on 8 vCPUs (AMD EPYC, Intel Xeon).", "single points in HSE06, DD-PBE0, HISS, with the search for lower states, in our DFT code, 5 runs (174 to 175 atoms): 40 to 105 s each on one H100.", "HSE06 relaxation and single point, in our DFT code, 5 runs (174 to 175 atoms): 22 to 46 s each on one H100.", "r²SCAN force constants by finite differences, in our DFT code, 3 runs (175 atoms): 137 to 770 s each on 8 vCPUs (AMD EPYC, Intel Xeon).", "the molecule H₂ in each method, in our DFT code (2 atoms): 41 s on one H200.", "single points in r²SCAN, HSE06, DD-PBE0, HISS, with the search for lower states, in our DFT code (174 atoms): 123 s on one H100.", "single points in HSE06, with the search for lower states, in our DFT code (174 atoms): 44 s on one H100."]}